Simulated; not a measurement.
{"formula": "KMnF3", "space_group": "Pm-3m", "property": "Bader charges", "method": {"name": "r²SCAN+U (U = 1.7 eV on Mn), with Bader's analysis of the density", "program": "our DFT code", "known_error": "In our tests on over 100 crystals, our DFT code's and VASP's mean charges of an element differed by 0.01 e in the median, and by about 0.3 e at most, in perchlorates, where our DFT code's match a calculation with all the electrons."}, "notes": ["A Bader charge is not an oxidation state: in a salt it's usually smaller, and in an alloy it also counts how the atoms share the space.", "Our own script averages the atoms' charges, and gives any maximum of the density on a bond between two like atoms of a non-metal or metalloid to those atoms.", "The remaining notes are on the crystal's structure and ground state.", "In our tests on five chlorides and bromides, the gap in r²SCAN with a U was up to 1.5 eV too narrow. We have tested no fluoride, whose gap may be several eV too narrow.", "r²SCAN+U can choose the wrong magnetic order, or give one to a crystal that really has none."], "structure": {"cell": {"a": 4.197}, "sites": [["K", "1a", 0, 0, 0], ["Mn", "1b", 0.5, 0.5, 0.5], ["F", "3c", 0, 0.5, 0.5]], "relaxed_in": "r²SCAN+U (U = 1.7 eV on Mn)", "starting_structure": "a measured one from the Crystallography Open Database"}, "values": {"mean_charges_e": {"K": 0.9, "Mn": 1.64, "F": -0.85}, "mean_basin_volumes_Å3": {"K": 19.2, "Mn": 9.5, "F": 15.1}}, "ground_state": {"method": "r²SCAN+U", "program": "our DFT code", "energy_above_hull_meV_per_atom": 0, "magnetic_order": "antiferromagnetic"}, "run_times": {"this_property": ["Our DFT code, r²SCAN+U single point with Bader charges (10 atoms, 7×7×7 k-mesh, spin-polarised): 16 s on 4 vCPUs (AMD EPYC)."]}}